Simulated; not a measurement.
{"formula": "CsFe2Br8", "space_group": "C2/m", "property": "magnetic ground state among collinear orders", "method": {"name": "r²SCAN+U+rVV10 (U = 2.5 eV on Fe)", "program": "dft", "known_error": "On oxides and halides with a U in our tests, it told rightly whether a magnet has a net moment or is an antiferromagnet in 158 of 184, missed measured ordered moments by 0.3 μB on average, and gave an order to 10 of 11 that really have none. Its competing phases and elements may have used any of our builds. Put on one zero, their energies agreed within 0.13 meV per atom in nine of ten, but about one magnetic run in fifty ended in another state."}, "notes": ["The moments are spins alone, and a site's is that within a sphere whose radius is about 0.4 of its atom's shortest bond.", "A label such as Br1 counts that element's sites, in the structure's order."], "caution": "Some of these results are doubtful; see the notes after them.", "structure": {"cell": {"a": 13.738, "b": 6.657, "c": 9.164, "beta": 112.11}, "sites": [["Cs", "2a", 0, 0, 0], ["Fe", "4i", 0.1996, 0, 0.6707], ["Br", "4i", 0.1808, 0, 0.4086], ["Br", "4i", 0.376, 0, 0.842], ["Br", "8j", 0.107, 0.263, 0.7324]], "relaxed_in": "r²SCAN+U+rVV10 (U = 2.5 eV on Fe)", "starting_structure": "a calculated one from the Alexandria database"}, "values": {"magnetic_order": "antiferromagnetic", "kind_of_order_is_decided_in_this_method": true, "net_moment_μB_per_formula_unit": 0.0, "site_moments_μB": {"Fe": [3.83, -3.83], "Br1": [0.13, -0.13], "Br2": [0.13, -0.13]}, "list_of_orders": [{"order": "the ground state's order (spins opposed in none of the Fe–Fe pairs at 5.11 Å, all at 5.20 Å and none at 6.56 Å)", "energy_meV_per_magnetic_atom": -8.7}, {"order": "spins opposed in all of the Fe–Fe pairs at 5.11 Å, all at 5.20 Å and all at 6.56 Å", "energy_meV_per_magnetic_atom": -7.0}, {"order": "spins opposed in all of the Fe–Fe pairs at 5.11 Å, none at 5.20 Å and none at 6.56 Å", "energy_meV_per_magnetic_atom": -6.5}, {"order": "spins opposed in none of the Fe–Fe pairs at 5.11 Å, none at 5.20 Å and all at 6.56 Å", "energy_meV_per_magnetic_atom": -6.4}, {"order": "parallel spins", "energy_meV_per_magnetic_atom": 0}]}, "ground_state": {"method": "r²SCAN+U+rVV10", "program": "dft", "energy_above_hull_meV_per_atom": 97}, "notes_on_the_results": {"notes": ["By their coarse meshes of k-points, the list's energies can be several meV off.", "The crystal's relaxation moved far from the starting structure.", "Spins are parallel out to 5.10 Å, and opposed in all of the Fe–Fe pairs at 5.19 Å and in none at 6.57 Å. The spins form (101) layers 1.6 Å apart, two up and two down.", "This is the lowest state found from 11 collinear starts. The list's distances and energies, per Fe, are from rougher runs with fewer k-points, on the structure relaxed from parallel spins. With the two compared states relaxed and with the full k-points, this state lies 8.9 meV per Fe below parallel spins. The list leaves out further states, from −6.3 up.", "The electrons with a U may settle in several states, and this is the lowest that a search found in this cell.", "The ground state's Fermi level lies about 0.6 eV below a gap of about 1.2 eV, with 2 holes between them for every 22 atoms.", "The crystal comes out as a metal with its U, which suits insulators: a U favours moments, and an order of charges or orbitals that would open a gap can be missed."]}}